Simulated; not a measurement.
{"formula": "TmPd2Ge", "space_group": "Pnma", "property": "optical response and colour of a metal", "method": {"name": "r²SCAN", "program": "our DFT code", "known_error": "In our tests on 21 metals, its reflectance near 633 nm missed the measured one by 4 percentage points in the median, but by 19 to 28 in copper, TiN and AuAl₂, and in an earlier test by 38 in VN."}, "notes": ["The spectrum is that of independent particles, without local fields or spin–orbit coupling. The free electrons' damping isn't calculated, but taken as 0.1 eV. The transitions between bands are smeared by 0.1 eV, and their lifetimes, which would smooth peaks and dips, are left out.", "A reflectance is a flat surface's at normal incidence, and the colour is that of its mirror reflection in daylight. They and ε are means over polarisations. The film is free-standing and has that mean ε, and the sunlight is AM1.5G. The sphere is far smaller than the wavelength, and a value for a range is a mean over photon energy.", "The 4f electrons of Tm are held in the core, so every transition from or to them is missing.", "The lowest plasmon is taken as the first energy at which ε₁ rises through zero with an ε₂ under 2, or under 5 if that zero is sharp. The strongest peak of energy loss can lie far higher. Over 8 eV ε₁ often grazes zero, so the plasmon can be many eV wide, and another zero could have counted. Its energy hasn't been tested against measurement.", "The remaining notes are on the crystal's structure and ground state.", "Tm is calculated as trivalent, with its 4f electrons held in the core, so their moment and levels are left out. Its PAW file is pslibrary's, regenerated with an added f projector that was set by agreement with VASP."], "values": {"unscreened_plasma_energy_of_free_electrons_eV": 2.47, "least_unscreened_plasma_energy_over_polarisations_eV": 2.14, "polarisation_of_plasmon_and_onset": "along b", "lowest_plasmon_eV": 13.89, "interband_onset_eV": null, "reflectance_percent": {"450 nm": 48, "550 nm": 53, "633 nm": 54, "650 nm": 53}, "permittivity_at_633_nm": {"ε1": 4.2, "ε2": 23}, "interband_ε2": {"0.5 eV": 45, "0.75 eV": 36, "1 eV": 27, "1.25 eV": 26, "1.5 eV": 25, "2 eV": 23, "3 eV": 12, "5 eV": 7.3}, "colour_CIELAB": {"L*": 78, "a*": -1, "b*": 5, "C*": 5}, "sunlight_absorbed_by_an_opaque_piece_percent": 47, "daylight_through_a_10_nm_film_percent": 23, "width_of_hyperbolic_range_eV": 0.0, "absorption_of_a_small_sphere_in_water_um2_per_um3": {"400 to 700 nm": 16, "700 to 1350 nm": 4.9}, "mean_interband_ε2_from_800_to_2500_nm": 30}, "structure": {"cell": {"a": 7.242, "b": 7.077, "c": 5.531}, "sites": [["Tm", "4c", 0.0267, 0.25, 0.1462], ["Pd", "8d", 0.1844, 0.051, 0.5848], ["Ge", "4c", 0.3802, 0.25, 0.8566]], "relaxed_in": "r²SCAN", "starting_structure": "a calculated one from the Materials Project"}, "ground_state": {"method": "r²SCAN", "program": "our DFT code", "energy_above_hull_meV_per_atom": 0, "magnetic_order_without_4f_moments": "none"}, "notes_on_the_results": {"notes": ["The free electrons' plasma energy is 2.47 eV (2.2 along a, 3.0 along b and 2.1 along c). The plasmon is given for light polarised along b, where the crystal conducts best. That polarisation's ε₁ first rises through zero at 0.78 eV, but with an ε₂ of 36 that is too damped to count as a plasmon. The lowest zero that is sharp, or has little loss, is the plasmon at 13.89 eV.", "For light polarised along b, the ε₂ of the transitions between bands is already over 1 at 0.3 eV, the lowest energy that is looked at, so no onset is given. A clear window, in which it stays under 1 just above the plasmon, is looked for only where the plasmon lies under 5 eV.", "At 633 nm, by axis, ε is 9.3 + 30i along a, −0.54 + 18i along b and 4.0 + 21i along c. Depending on the polarisation, it reflects 56% along a, 52% along b and 52% along c, a contrast of 5 points by the unrounded values.", "The absorption of a small sphere of it in water has no strong, clear peak between 0.5 and 5 eV, but rises to 58 μm² per μm³ by 5 eV. The sphere's plasmon needs ε₁ near −3.5 and a small ε₂.", "From 4.72 eV to 6.72 eV, ε₁ is negative for one polarisation and positive for another, and that is the widest of several such stretches. But to count as hyperbolic it has to be larger in size than ε₂ in both, and no such range is 0.05 eV wide. Within that stretch it comes nearest at 5.75 eV, where ε is −1.1 + 6.0i along a, 0.91 + 5.1i along b and 0.34 + 7.1i along c."]}, "run_times": {"this_property": ["Our DFT code, r²SCAN single point with independent-particle optics (16 atoms, 192 k-points, 48-point k-mesh for the optics, 268 bands, k·p interpolation between the k-points): 3.7 min on 4 vCPUs (AMD EPYC)."]}}